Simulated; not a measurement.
{"formula": "C14H18Cl3NO2S", "space_group": "P2_1", "property": "spin–orbit splittings at the band edges", "method": {"name": "r²SCAN with spin–orbit coupling", "program": "dft", "known_error": "In our tests on 11 semiconductors with no atom heavier than tellurium, r²SCAN's split-off energies were typically 5% under the measured ones (in Carrier and Wei, arXiv:cond-mat/0403409), while its gaps are usually too narrow, and its spin splittings have had only one test against measurement (Sakano et al., arXiv:1205.3005)."}, "notes": ["The bands, and so the gap, were made self-consistent with spin–orbit coupling, with no atom moved.", "Coordinates of k are in the reciprocal axes of the conventional cell.", "The remaining notes are on the crystal's structure and ground state.", "In a crystal of molecules, the gap in r²SCAN+rVV10 was typically 35 to 45% narrower than by G₀W₀ in our tests."], "structure": {"cell": {"a": 10.569, "b": 5.953, "c": 13.481, "beta": 105.88}, "sites": [["C", "2a", 0.0755, 0, 0.1938], ["C", "2a", 0.1216, 0.5061, 0.4408], ["C", "2a", 0.1257, 0.5972, 0.5366], ["C", "2a", 0.1636, 0.4296, 0.0726], ["C", "2a", 0.1741, 0.6242, 0.3725], ["C", "2a", 0.1842, 0.8056, 0.5644], ["C", "2a", 0.2241, 0.3442, 0.7839], ["C", "2a", 0.232, 0.0657, 0.9245], ["C", "2a", 0.2312, 0.8347, 0.3996], ["C", "2a", 0.2364, 0.9247, 0.4961], ["C", "2a", 0.254, 0.3089, 0.9001], ["C", "2a", 0.2779, 0.9701, 0.3217], ["C", "2a", 0.3915, 0.3917, 0.9556], ["C", "2a", 0.4221, 0.9278, 0.3222], ["H", "2a", 0.0763, 0.3444, 0.4176], ["H", "2a", 0.0811, 0.5079, 0.5885], ["H", "2a", 0.0952, 0.5353, 0.0992], ["H", "2a", 0.1253, 0.2853, 0.7445], ["H", "2a", 0.1303, 0.0147, 0.8902], ["H", "2a", 0.1434, 0.2518, 0.0782], ["H", "2a", 0.167, 0.5541, 0.297], ["H", "2a", 0.1862, 0.8783, 0.6387], ["H", "2a", 0.2322, 0.5204, 0.7643], ["H", "2a", 0.2583, 0.0307, 1.0071], ["H", "2a", 0.2638, 0.473, 0.1152], ["H", "2a", 0.2715, 0.1497, 0.3375], ["H", "2a", 0.2794, 0.0894, 0.5171], ["H", "2a", 0.2949, 0.2482, 0.7552], ["H", "2a", 0.2941, 0.9606, 0.8903], ["H", "2a", 0.4023, 0.5709, 0.9427], ["H", "2a", 0.4158, 0.3607, 0.0385], ["H", "2a", 0.463, 0.3031, 0.9248], ["O", "2a", 0.0417, 0.1437, 0.2463], ["O", "2a", 0.203, 0.9183, 0.2198], ["N", "2a", 0.0085, 0.8958, 0.1062], ["S", "2a", 0.1385, 0.5018, 0.9407], ["Cl", "2a", 0.4492, 0.6422, 0.2924], ["Cl", "2a", 0.4603, 0.1045, 0.2258], ["Cl", "2a", 0.4714, 0.4981, 0.5571]], "relaxed_in": "r²SCAN+rVV10", "starting_structure": "a measured one from the Crystallography Open Database"}, "values": {"r²SCAN_gap_without_the_coupling_eV": 3.76, "r²SCAN_gap_with_the_coupling_eV": 3.76, "valence_top_at": "Γ", "conduction_bottom_at": "near k = (0.08, 0.12, −0.42)", "valence_spin_splitting_meV": 0, "valence_spin_splitting_coefficient_α_eV_Å": "under 0.05", "conduction_spin_splitting_meV": 1}, "ground_state": {"method": "r²SCAN+rVV10", "program": "dft", "energy_above_hull_meV_per_atom": 235, "magnetic_order": "none"}, "notes_on_the_results": {"notes": ["Without the coupling, neither edge is a threefold level that lies clear of the other bands, so no split-off energy is given.", "Spins at the valence edge: the band's two branches lie within 1 meV of each other. Near Γ they have no splitting that is linear in k, or one with a coefficient under 0.05 eV Å.", "Spins at the conduction edge: the band's two branches lie within 1 meV of each other. The edge lies 0.151 Å⁻¹ from the zone-boundary point k = (0, 0, 0.5), where time reversal makes them meet, and 2.4 meV lower than the band there. That is more than the splitting, so the edge has been moved by something else, and no linear coefficient describes it."]}, "run_times": {"this_property": ["r²SCAN single point, 2 runs (78 atoms): 17 s (12 k-points) and 43 s (48 k-points) on 16 vCPUs (Intel Xeon).", "r²SCAN single point with band energies, 3 runs (78 atoms, 12 k-points): from 28 s (bands at 10 k-points) to 97 s (bands at 35 k-points) on 16 vCPUs (Intel Xeon), summing to 3.5 min.", "r²SCAN+SOC single point with band energies (78 atoms, 12 k-points, with a search for the band edges over many further k-points): 4.1 min on 16 vCPUs (AMD EPYC).", "Together these used 2.3 vCPU-hours."]}}